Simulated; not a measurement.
{"formula": "LaNi2Si3", "space_group": "I4/mmm", "property": "relaxed structure and formation energy", "method": {"name": "r²SCAN", "program": "dft", "known_error": "On alloys and other crystals with few anions or none in our tests, it missed measured formation enthalpies by 0.05 eV per atom and volumes by 1.5% on average. Its competing phases and elements may have used any of our builds. Put on one zero, their energies agreed within 0.13 meV per atom in nine of ten, but about one magnetic run in fifty ended in another state."}, "notes": ["A learned potential took the relaxation's first steps, and DFT finished it. No distortion of lower symmetry was looked for, except any that an order of spins or orbitals brings, so the crystal may be unstable against one.", "The hull is built from a list of measured and predicted phases of these elements, in the same method. Most of those were relaxed by a learned potential and then loosely by DFT, which in a few left the potential's cell as it was.", "In our tests the cohesive energies of 22 transition metals missed by 0.4 eV per atom on average, and a compound carries its elements' errors in proportion.", "The states at the Fermi level are averaged over about 0.1 eV.", "A label such as Ni1 counts that element's sites, in the structure's order.", "The formation energy is relative to double hcp La, ferromagnetic fcc Ni and diamond Si.", "Our list of phases has no other structure of this formula, so none was compared."], "structure": {"cell": {"a": 4.024, "c": 24.207}, "sites": [["La", "4e", 0, 0, 0.1498], ["Ni", "4d", 0, 0.5, 0.25], ["Ni", "4e", 0, 0, 0.405], ["Si", "4e", 0, 0, 0.2999], ["Si", "8g", 0, 0.5, 0.0488]], "relaxed_in": "r²SCAN", "before_relaxation": {"source": "a calculated one from the Alexandria database", "space_group": "I4/mmm", "cell": {"a": 4.043, "c": 24.216}, "sites": [["La", "4e", 0, 0, 0.1497], ["Ni", "4d", 0, 0.5, 0.25], ["Ni", "4e", 0, 0, 0.4041], ["Si", "4e", 0, 0, 0.3005], ["Si", "8g", 0, 0.5, 0.0488]]}}, "values": {"formation_energy_eV_per_atom": -0.616, "energy_above_hull_meV_per_atom": 100, "cohesive_energy_eV_per_atom": 5.16, "band_gap_eV": 0.0, "states_at_fermi_level_per_eV_per_atom": 0.51, "unenhanced_sommerfeld_coefficient_mJ_per_K2_per_mol_of_atoms": 1.2, "density_g_per_cm3": 5.77, "volume_Å3_per_atom": 16.34, "magnetic_order": "none", "list_of_orders": [{"order": "parallel spins (0.2 μB on Ni)", "energy_meV_per_magnetic_atom": -4.8}, {"order": "spins opposed in all of the Ni1–Ni1 pairs at 12.10 Å (0.2 μB on Ni)", "energy_meV_per_magnetic_atom": -4.7}, {"order": "no moments", "energy_meV_per_magnetic_atom": 0}], "dimensions_of_bonding": 3, "is_polar": false, "nearest_neighbours_Å": {"Ni–Si": 2.3, "La–Si": 3.1}, "neighbours": {"La": "8 Si (4 at 3.10 and 4 at 3.17 Å), 8 Ni (4 at 3.14 and 4 at 3.15 Å) and 4 La at 4.02 Å [1 more Si at 3.63 Å]", "Ni1": "4 Si at 2.35 Å, 4 Ni at 2.85 Å and 4 La at 3.15 Å", "Ni2": "5 Si (4 at 2.30 and 1 at 2.54 Å) and 4 La at 3.14 Å", "Si1": "5 Ni (4 at 2.35 and 1 at 2.54 Å) and 4 La at 3.10 Å [1 more La at 3.63 Å]", "Si2": "2 Ni at 2.30 Å, 1 Si at 2.36 Å and 2 La at 3.17 Å [4 more Si at 2.85 Å]"}, "lowest_mixture_of_other_formulas": [{"formula": "La2Ni3Si5", "space_group": "Ibam", "share_of_atoms": 0.833, "formation_energy_eV_per_atom": -0.765, "structure_is_by_analogy": true}, {"formula": "NiSi", "space_group": "Pnma", "share_of_atoms": 0.167, "formation_energy_eV_per_atom": -0.475, "structure_is_from": "the Materials Project"}], "energy_above_that_mixture_meV_per_atom": 100}, "notes_on_the_results": {"notes": ["This is the lowest state found from ten collinear starts. The list's distances and energies, per magnetic atom, are from rougher runs with fewer k-points, on the structure relaxed from parallel spins. The differences below zero are too small for those runs to tell, and the lowest had no final run. The atoms that count as magnetic here are half of the Ni."]}, "run_times": {"relaxation_and_ground_state": ["The learned potential PET-OMat, first guess at the structure, which DFT may not use (12 atoms): 8 s on 4 vCPUs (AMD EPYC).", "r²SCAN single point, 9 runs (12 atoms): from 9 s (144 k-points, light settings) to 40 s (144 k-points, spin-polarised, light settings) on 4 vCPUs, summing to 2.7 min.", "r²SCAN single point, 6 runs (spin-polarised, light settings): from 13 s to 50 s (both of those: 24 atoms, 72 k-points) on 16 vCPUs, summing to 2.9 min.", "r²SCAN relaxation, 6 runs (spin-polarised): from 9 s (12 atoms, 243 k-points, 4 steps) to 18 s (24 atoms, 98 k-points, 5 steps) on 16 vCPUs, summing to 81 s.", "r²SCAN single point with band energies (12 atoms, 256 k-points, bands at 106 k-points): 7 s on 16 vCPUs (AMD EPYC).", "Together these used 81 vCPU-minutes."]}}